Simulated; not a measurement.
{"formula": "Sc2CrIrO8", "space_group": "Cmmm", "property": "phonon spectrum", "method": {"name": "harmonic phonons by finite displacements in r²SCAN", "program": "Our DFT code for the forces and phonopy 4.13 for the interpolation, with our own scripts for the force constants and sums", "known_error": "In our tests of r²SCAN, 11 of 136 crystals with a measured structure had an imaginary mode, and in 7 crystals whose lowest mode was at 20i to 73i cm⁻¹, VASP's lay within 9 cm⁻¹ of it."}, "notes": ["The force constants are from frozen waves at 8 distinct wavevectors, on a superlattice that is at least 9 Å across. The softest waves were calculated again with more k-points.", "Its magnetic state has less symmetry than its space group, as has any distortion that comes with it, which can split modes, and where it makes two kinds of one named point, the softer is listed.", "The electrons are smeared by 0.15 eV, which weakens any anomaly that comes from the Fermi surface.", "The zone's boundary is listed only where a wave doubles the cell.", "The k-points can move a metal's low modes far: in our tests a denser mesh raised one by half in one metal, and made a large imaginary one real in another.", "The spectrum is that of this magnetic state, and weak moments that the real metal lacks could hide an instability.", "A negative frequency is an imaginary one.", "Wavevectors q are in the reciprocal axes of the conventional cell.", "The values leave out spin–orbit coupling.", "The remaining notes are on the crystal's structure and ground state.", "Without a U, r²SCAN can turn an insulating oxide or halide with moments into a metal.", "The magnetic orders were compared without spin–orbit coupling, which is strong on Ir, and can change which is lowest.", "r²SCAN can give a metal moments that are too large, or that the real one lacks, and can choose the wrong order."], "caution": "Some of these results are doubtful; see the notes after them.", "structure": {"cell": {"a": 6.462, "b": 6.658, "c": 6.167}, "sites": [["Sc", "4k", 0, 0, 0.2453], ["Cr", "2b", 0.5, 0, 0], ["Ir", "2c", 0.5, 0, 0.5], ["O", "4g", 0.2181, 0, 0], ["O", "4h", 0.2085, 0, 0.5], ["O", "8n", 0, 0.3192, 0.2432]], "relaxed_in": "r²SCAN", "starting_structure": "a calculated one from the Alexandria database"}, "values": {"has_imaginary_modes": true, "most_imaginary_frequency_cm-1": -16, "most_imaginary_at": "q = (1/2, 1/2, 0)", "highest_frequency_cm-1": 807, "optical_frequencies_at_gamma_cm-1": [116, 122, 142, 157, 167, 197, 237, 260, 267, 273, 304, 305, 306, 346, 366, 372, 397, 415, 421, 452, 454, 463, 480, 481, 499, 513, 517, 549, 565, 594, 627, 640, 803], "frequencies_at_zone_boundary_cm-1": {"q = (1/2, 1/2, 0)": [-16, 128, 145, 150, 155, 159, 164, 186, 207, 212, 246, 272, 293, 296, 300, 301, 331, 380, 382, 394, 418, 425, 441, 442, 458, 459, 486, 499, 503, 540, 587, 591, 614, 617, 678, 800], "q = (1, 0, 0)": [43, 50, 56, 94, 143, 158, 165, 200, 210, 212, 253, 253, 281, 297, 297, 323, 351, 357, 368, 387, 437, 442, 447, 453, 457, 468, 474, 484, 500, 504, 571, 589, 597, 658, 659, 782], "q = (1, 0, 1/2)": [85, 102, 115, 121, 190, 200, 208, 211, 220, 222, 238, 270, 294, 298, 312, 319, 348, 370, 370, 415, 418, 422, 428, 430, 457, 462, 487, 490, 502, 537, 561, 597, 620, 636, 691, 760], "q = (0, 0, 1/2)": [86, 87, 107, 111, 176, 180, 197, 212, 223, 238, 238, 264, 288, 299, 304, 306, 357, 360, 366, 410, 421, 429, 432, 446, 467, 479, 503, 508, 519, 537, 541, 561, 595, 604, 722, 770], "q = (1/2, 1/2, 1/2)": [130, 136, 152, 157, 170, 187, 197, 205, 226, 230, 256, 258, 280, 300, 309, 320, 331, 340, 359, 365, 401, 410, 439, 442, 468, 498, 501, 504, 530, 535, 567, 582, 621, 671, 699, 751]}, "dispersion_cm-1": {"(ζ, 0, 0)": {"ζ = 0": [0, 0, 0, 116, 122, 142, 157, 167, 197, 237, 260, 267, 273, 304, 305, 306, 346, 365, 372, 397, 415, 421, 452, 454, 463, 480, 481, 499, 513, 517, 549, 565, 594, 627, 640, 803], "ζ = 1/2*": [55, 70, 150, 152, 160, 163, 164, 185, 200, 219, 270, 278, 285, 289, 297, 328, 334, 364, 371, 396, 416, 434, 442, 449, 450, 452, 464, 497, 508, 534, 567, 582, 628, 651, 682, 793], "ζ = 1": [43, 50, 56, 94, 143, 158, 165, 200, 210, 212, 253, 253, 281, 297, 297, 323, 351, 357, 368, 387, 437, 442, 447, 453, 457, 468, 474, 484, 500, 504, 571, 589, 597, 658, 659, 782]}, "(0, ζ, 0)": {"ζ = 0": [0, 0, 0, 116, 122, 142, 157, 167, 197, 237, 260, 267, 273, 304, 305, 306, 346, 365, 372, 397, 415, 421, 452, 454, 463, 480, 481, 499, 513, 517, 549, 565, 594, 627, 640, 803], "ζ = 5/12*": [-46, 44, 111, 126, 128, 150, 170, 188, 190, 202, 247, 257, 272, 303, 304, 323, 333, 366, 373, 389, 417, 441, 447, 453, 474, 478, 490, 495, 500, 517, 588, 591, 594, 601, 616, 803], "ζ = 1/2*": [-42, 45, 113, 122, 136, 159, 169, 183, 195, 202, 233, 256, 274, 302, 312, 324, 330, 365, 371, 391, 418, 443, 446, 453, 473, 477, 492, 493, 496, 522, 570, 594, 605, 612, 613, 801], "ζ = 1": [43, 50, 56, 94, 143, 158, 165, 200, 210, 212, 253, 253, 281, 297, 297, 323, 351, 357, 368, 387, 437, 442, 447, 453, 457, 468, 474, 484, 500, 504, 571, 589, 597, 658, 659, 782]}, "(0, 0, ζ)": {"ζ = 0": [0, 0, 0, 116, 122, 142, 157, 167, 197, 237, 260, 267, 273, 304, 305, 306, 346, 365, 372, 397, 415, 421, 452, 454, 463, 480, 481, 499, 513, 517, 549, 565, 594, 627, 640, 803], "ζ = 1/4*": [43, 63, 114, 115, 140, 144, 195, 197, 222, 236, 237, 240, 277, 305, 314, 330, 344, 357, 382, 403, 413, 416, 443, 454, 471, 472, 487, 495, 519, 521, 556, 562, 595, 610, 683, 791], "ζ = 1/2": [86, 87, 107, 111, 176, 180, 197, 212, 223, 238, 238, 264, 288, 299, 304, 306, 357, 360, 366, 410, 421, 429, 432, 446, 467, 479, 503, 508, 519, 537, 541, 561, 595, 604, 722, 770]}}, "density_of_states": {"bin_width_cm-1": 50, "percent_of_modes": [0, 3, 8, 10, 8, 8, 10, 8, 10, 11, 7, 6, 5, 3, 0, 2, 0], "percent_imaginary": 0.1}, "mean_frequency_cm-1": null, "zero_point_energy_meV_per_atom": null, "vibrational_entropy_J_per_K_mol_atoms": null, "isochoric_heat_capacity_J_per_K_mol_atoms": null}, "ground_state": {"method": "r²SCAN", "program": "our DFT code", "energy_above_hull_meV_per_atom": 123, "magnetic_order": "antiferromagnetic", "kind_of_order_is_decided_in_this_method": false}, "notes_on_the_results": {"notes": ["There are imaginary modes at 1 of the 8 wavevectors that were calculated. The lowest calculated mode is 16i cm⁻¹ at q = (1/2, 1/2, 0). It has 50% of its kinetic energy on Ir and 40% on Cr, and moves the atoms mostly along c. Cr moves furthest. So in r²SCAN the crystal would distort at 0 K, but that functional can invent such a mode in a magnetic metal. In our test it gave a stable ferromagnet (hcp Co) a mode of about 250i cm⁻¹ in two codes, where PBEsol has a real one at 266 cm⁻¹. The interpolation between the waves goes down to 45i cm⁻¹, which may be its own error.", "The sums over the modes don't count as values, since they need every mode to be real. With every imaginary mode taken as a real one of the same size, the sums over the zone give a mean frequency of 370 cm⁻¹, a zero-point energy of 68.8 meV per atom, and at 298 K an entropy of 17.5 and a heat capacity of 18.9 J/(K·mol of atoms). The lowest gap in the spectrum runs from 725 to 751 cm⁻¹.", "It's calculated as a metal, without LO–TO splitting, so if the real crystal has a gap, the top of each band of modes may be too low.", "The forces are those of its calculated antiferromagnetic order at 0 K.", "The dispersion's lines are in the reciprocal axes of the conventional cell, and run from Γ up to the wave that doubles the primitive cell. A point with * is interpolated, which is least sure for the lowest branches, and can make a real mode imaginary. On a superlattice under 10 Å across, a low mode with * can be off by half or more, as one was in our test of HfVGe. A mode with * that lies below the lowest calculated one may be the interpolation's own error. The moments make some equivalent directions unlike. Each line is only one of those, and its indices don't say which. Here the interpolation may well make the lowest modes too soft.", "The remaining notes are on the crystal's structure and ground state.", "The magnetic order is undecided, since the lowest states are too close to rank with confidence."]}, "run_times": {"this_property": ["Our DFT code, r²SCAN single point, 115 runs (spin-polarised): from 45 s (24 atoms, 256 k-points) to 8.8 min (48 atoms, 300 k-points) on 16 vCPUs (AMD EPYC), summing to 5.6 h.", "phonopy, phonon spectrum and thermal properties from given force constants (12 atoms): 2 s on 4 vCPUs (AMD EPYC).", "phonopy, phonon density of states from given force constants (12 atoms): 3 s on 4 vCPUs (AMD EPYC).", "phonopy, phonon dispersion from given force constants (12 atoms): 2 s on 4 vCPUs (AMD EPYC).", "Together these used 89 vCPU-hours."]}}